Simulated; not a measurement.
{"formula": "Hf4Zn3Al", "space_group": "Pmm2", "property": "relaxed structure and formation energy", "method": {"name": "r²SCAN", "program": "dft", "known_error": "On alloys and other crystals with few anions or none in our tests, it missed measured formation enthalpies by 0.05 eV per atom and volumes by 1.5% on average. Its competing phases and elements may have used any of our builds. Put on one zero, their energies agreed within 0.13 meV per atom in nine of ten, but about one magnetic run in fifty ended in another state."}, "notes": ["A learned potential took the relaxation's first steps, and DFT finished it. No distortion of lower symmetry was looked for, except any that an order of spins or orbitals brings, so the crystal may be unstable against one.", "The values with spin–orbit coupling rest on a further run, with no atom moved. All the others leave it out.", "The hull is built from a list of measured and predicted phases of these elements, in the same method. Most of those were relaxed by a learned potential and then loosely by DFT, which in a few left the potential's cell as it was.", "In our tests the cohesive energies of 22 transition metals missed by 0.4 eV per atom on average, and a compound carries its elements' errors in proportion.", "The states at the Fermi level are averaged over about 0.1 eV.", "A label such as Hf1 counts that element's sites, in the structure's order.", "The formation energy is relative to hcp Hf, hcp Zn and fcc Al.", "Our list of phases has no other structure of this formula, so none was compared."], "structure": {"cell": {"a": 3.293, "b": 4.125, "c": 10.782}, "sites": [["Hf", "1a", 0, 0, 0], ["Hf", "1b", 0, 0.5, 0.3365], ["Hf", "1c", 0.5, 0, 0.5059], ["Hf", "1d", 0.5, 0.5, 0.8322], ["Zn", "1a", 0, 0, 0.7358], ["Zn", "1b", 0, 0.5, 0.6006], ["Zn", "1c", 0.5, 0, 0.2391], ["Al", "1d", 0.5, 0.5, 0.1029]], "relaxed_in": "r²SCAN", "before_relaxation": {"source": "a calculated one from the Alexandria database", "space_group": "Pmm2", "cell": {"a": 3.292, "b": 4.163, "c": 10.9}, "sites": [["Hf", "1a", 0, 0, 0], ["Hf", "1b", 0, 0.5, 0.3396], ["Hf", "1c", 0.5, 0, 0.5049], ["Hf", "1d", 0.5, 0.5, 0.8362], ["Zn", "1a", 0, 0, 0.7376], ["Zn", "1b", 0, 0.5, 0.6019], ["Zn", "1c", 0.5, 0, 0.2399], ["Al", "1d", 0.5, 0.5, 0.1041]]}}, "values": {"formation_energy_eV_per_atom": -0.281, "energy_above_hull_meV_per_atom": 29, "cohesive_energy_eV_per_atom": 4.46, "band_gap_eV": 0.0, "states_at_fermi_level_per_eV_per_atom": 0.65, "unenhanced_sommerfeld_coefficient_mJ_per_K2_per_mol_of_atoms": 1.53, "density_g_per_cm3": 10.62, "volume_Å3_per_atom": 18.31, "magnetic_order": "none", "formation_energy_with_spin_orbit_eV_per_atom": -0.282, "band_gap_with_spin_orbit_eV": 0.0, "states_at_fermi_level_with_spin_orbit_per_eV_per_atom": 0.65, "dimensions_of_bonding": 3, "is_polar": true, "nearest_neighbours_Å": {"Zn–Al": 2.53, "Zn–Zn": 2.53, "Hf–Zn": 2.83}, "neighbours": {"Hf1": "3 Zn (1 at 2.85 and 2 at 3.06 Å), 4 Al at 2.86 Å and 6 Hf (4 at 3.20 and 2 at 3.29 Å)", "Hf2": "5 Zn (4 at 2.84 and 1 at 2.85 Å), 2 Al at 3.01 Å and 6 Hf (4 at 3.21 and 2 at 3.29 Å)", "Hf3": "7 Zn (4 at 2.83, 1 at 2.88 and 2 at 2.98 Å) and 6 Hf (4 at 3.21 and 2 at 3.29 Å)", "Hf4": "6 Zn (4 at 2.84 and 2 at 2.99 Å), 1 Al at 2.92 Å and 6 Hf (4 at 3.20 and 2 at 3.29 Å)", "Zn1 and Zn2": "2 Zn at 2.53 Å (110° apart) and 7 Hf at 2.83 to 2.99 Å", "Zn3": "2 Al at 2.53 Å (109° apart) and 7 Hf (4 at 2.84, 1 at 2.88 and 2 at 3.06 Å)", "Al": "2 Zn at 2.53 Å (109° apart) and 7 Hf (4 at 2.86, 1 at 2.92 and 2 at 3.01 Å)"}, "shortest_distances_of_other_pairs_Å": {"Al–Al": 3.29}, "lowest_mixture_of_other_formulas": [{"formula": "Hf6Zn7", "space_group": "R-3m", "share_of_atoms": 0.677, "formation_energy_eV_per_atom": -0.256, "structure_is_from": "OQMD"}, {"formula": "Hf4Al3", "space_group": "P6/mmm", "share_of_atoms": 0.292, "formation_energy_eV_per_atom": -0.446, "structure_is_from": "the Materials Project"}, {"formula": "Hf2Zn", "space_group": "I4/mmm", "share_of_atoms": 0.031, "formation_energy_eV_per_atom": -0.202, "structure_is_from": "the Materials Project"}], "energy_above_that_mixture_meV_per_atom": 29}, "notes_on_the_results": {"notes": ["No lower state came from starting with parallel or opposed spins."]}, "run_times": {"relaxation_and_ground_state": ["The learned potential PET-MAD, first guess at the structure, which DFT may not use (8 atoms): 19 s on 4 vCPUs (AMD EPYC).", "r²SCAN single point, 10 runs (8 atoms): from 17 s (288 k-points, light settings) to 44 s (594 k-points) on 4 vCPUs (AMD EPYC), summing to 4.8 min.", "r²SCAN single point, 2 runs (16 atoms, spin-polarised, light settings): 29 s (112 k-points) and 65 s (144 k-points) on 16 vCPUs (AMD EPYC).", "r²SCAN relaxation (8 atoms, 252 k-points, 5 steps): 13 s on 16 vCPUs (AMD EPYC).", "r²SCAN single point with band energies (8 atoms, 300 k-points, bands at 282 k-points): 20 s on 16 vCPUs (AMD EPYC).", "r²SCAN single point with density of states (8 atoms, 120 k-points, 960-point k-mesh for the density of states): 37 s on 4 vCPUs (AMD EPYC).", "r²SCAN+SOC single point with density of states (8 atoms, 120 k-points, 960-point k-mesh for the density of states): 48 s on 16 vCPUs (AMD EPYC).", "Together these used 70 vCPU-minutes."]}}